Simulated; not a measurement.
{"material": "amorphous Sn₆₃Ga₂₇Zn₁₀ oxide", "nominal_atomic_percent": {"Ga": 9.76, "O": 63.83, "Sn": 22.78, "Zn": 3.62}, "how_its_cells_were_made": "The learned potential PET-MAD-S 1.6 cooled 6 melts of about 101 atoms (starting temperature 3100 to 3500 K) at 67 to 78 K/ps, with its pressure corrected to DFT's, to 45% of their starting temperature, and then to 300 K in a few ps. VASP, in r²SCAN+rVV10 without spin, then relaxed each glass's atoms and volume at 0 K. Springs kept the hot anions from pairing. So fast a quench leaves more disorder than a real glass has, and the composition may really crystallise or unmix.", "cell": "Number 3 of 6. One cell's values scatter about the glass's.", "atoms_in_the_cell": {"Ga": 10, "O": 65, "Sn": 23, "Zn": 4}, "structure": {"method": "A learned potential's quench, last relaxed in r²SCAN+rVV10 by our DFT code.", "cubic_cell_side_angstrom": 10.902, "positions_angstrom": {"Ga": [[8.58, 5.97, 1.1], [10.02, 6.82, 9.41], [2.59, 0.39, 4.65], [10.47, 2.06, 8.8], [8.56, 1.59, 5.59], [2.03, 4.08, 8.32], [2.5, 7.06, 9.94], [3.04, 9.02, 2.44], [8.13, 4.45, 9.34], [3.64, 5.28, 1.3]], "O": [[5.44, 5.66, 2.23], [6.9, 2.29, 6.21], [1.74, 5.22, 1.03], [0.16, 1.38, 7.21], [10.05, 5.6, 10.85], [9.69, 0.13, 4.99], [5.71, 6.13, 8.62], [5.58, 3.39, 3.5], [4.63, 4.0, 0.34], [2.43, 10.78, 2.84], [2.93, 5.36, 9.28], [1.0, 7.89, 10.69], [3.0, 9.57, 0.64], [3.04, 8.44, 8.85], [6.93, 2.09, 1.28], [8.4, 0.3, 7.19], [7.71, 1.35, 3.9], [3.66, 9.52, 4.76], [7.86, 10.44, 1.29], [7.52, 9.01, 3.67], [3.11, 5.21, 3.24], [8.14, 4.64, 2.42], [5.5, 7.17, 4.76], [5.11, 8.54, 7.08], [9.96, 9.03, 3.23], [5.7, 0.46, 8.1], [1.2, 4.45, 6.75], [8.69, 5.95, 8.5], [3.35, 10.68, 7.78], [2.5, 7.19, 6.15], [6.49, 3.44, 9.01], [0.79, 3.32, 9.46], [0.17, 5.71, 4.68], [10.88, 4.06, 2.66], [9.65, 3.07, 5.19], [7.52, 8.81, 8.71], [5.61, 9.58, 10.79], [10.08, 0.65, 9.93], [4.75, 8.46, 2.49], [1.35, 2.3, 1.24], [3.83, 6.84, 0.36], [7.54, 8.1, 6.26], [5.39, 0.22, 2.94], [3.65, 3.12, 8.21], [7.45, 7.51, 0.92], [9.75, 1.17, 2.23], [1.87, 0.22, 9.84], [5.29, 4.97, 6.09], [9.59, 8.49, 10.58], [4.12, 0.97, 0.07], [8.88, 2.92, 8.38], [8.28, 5.98, 4.84], [7.38, 0.72, 10.07], [10.09, 6.6, 2.31], [10.41, 8.13, 5.9], [10.86, 9.24, 8.15], [3.99, 1.49, 5.34], [6.2, 10.56, 5.43], [1.6, 10.16, 5.85], [1.42, 1.83, 4.5], [7.31, 4.97, 0.06], [1.65, 7.76, 2.67], [0.36, 10.21, 1.04], [9.41, 3.14, 0.07], [0.65, 6.56, 8.46]], "Sn": [[7.22, 1.74, 8.24], [1.18, 5.78, 2.95], [8.79, 1.34, 0.48], [7.63, 9.1, 10.59], [6.04, 6.74, 6.76], [3.12, 8.98, 6.71], [3.78, 10.14, 9.68], [2.17, 0.54, 0.93], [4.94, 5.29, 4.18], [10.67, 10.34, 6.56], [0.3, 3.92, 0.46], [5.55, 9.14, 4.15], [6.76, 9.81, 7.21], [5.82, 0.43, 0.99], [9.37, 4.59, 3.99], [8.85, 7.85, 4.7], [6.38, 3.96, 1.58], [0.71, 6.49, 6.5], [10.89, 8.31, 1.58], [5.8, 1.57, 4.53], [0.33, 9.82, 9.94], [8.73, 10.63, 3.21], [4.8, 4.48, 9.22]], "Zn": [[0.63, 2.81, 5.9], [0.38, 2.05, 2.99], [5.53, 7.43, 1.06], [4.11, 1.48, 7.29]]}}, "density": {"method": "The volume that VASP's r²SCAN+rVV10 gave after the learned potential's quench.", "known_error": "It was 4% from the measured density (root mean square) in 45 oxide glasses and dense films.", "g_per_cm3": 6.06}, "thermal_conductivity": {"method": "Calculated by the harmonic theory of Allen and Feldman, in r²SCAN+rVV10 without spin, by our plane-wave PAW DFT code. That relaxed the cell's atoms again at its volume, to 0.003 eV/Å, and found its force constants by perturbation theory, at 500 eV and Γ. They were interpolated to 4×4×4 wavevectors, with the long-ranged forces of the Born charges. A mode's diffusivity sums its couplings to the others by the heat flux, and we gave that sum's delta function a Gaussian's standard deviation of 1 meV, which is four spacings of the lower half of the modes. The modes have Bose–Einstein statistics, and the structure is frozen at every temperature. Anharmonicity, the long free paths of sound waves, any electrons' heat and a film's interfaces are left out.", "known_error": "It usually reads low, and it failed its check on films. For about 55 bulk oxide glasses at room temperature, it gave a median 0.8 of the measured value, and 0.65 to 1.1 for eight in ten. About a quarter of those were measured as diffusivities, which we multiplied by our own heat capacities. For 19 oxide and nitride films the median was 0.8 too, but that range was 0.5 to 1.6, and it predicted the changes between one laboratory's films no better than assuming none. In–Zn and In–Ga–Zn oxides read 0.45 to 0.75, and no oxide of Hf or Zr could be checked. Other temperatures are nearly unchecked, and the cold values can be much lower still, as Si₃N₄'s was at 100 K.", "at_300_k_w_per_m_k": 0.77, "along_x_y_and_z_at_300_k_w_per_m_k": [0.786, 0.735, 0.789], "by_temperature_w_per_m_k": {"100 K": 0.427, "150 K": 0.562, "200 K": 0.656, "250 K": 0.722, "300 K": 0.77, "400 K": 0.829, "500 K": 0.863, "600 K": 0.882}}, "dielectric_response": {"method": "Perturbation theory in r²SCAN+rVV10 by our DFT code, on a shifted 2×2×2 mesh, with the ions' part from the harmonic modes at Γ. One soft mode can dominate that part in a cell.", "known_error": "These weren't themselves checked against measurements. In 356 oxide cells both constants were a median 2% above those of a method in VASP, whose static constant erred by about 25% against measured oxides. That one was 1.6 to 1.8 times too high for five of nine films with much La or Zr, and only 0.4 to 0.6 of the four highest measured constants, those of Nb₂O₅, SrTa₂O₆, LaLuO₃ and a bismuth borate.", "electronic_dielectric_constant": 4.06, "static_dielectric_constant": 15.1, "mean_born_charges_e": {"Ga": 3.04, "O": -2.03, "Sn": 4.03, "Zn": 2.19}}, "run_times": ["r²SCAN+rVV10 relaxation, perturbation theory with a field and Allen–Feldman sums in our DFT code (102 atoms): 684 s on 16 vCPUs (AMD EPYC)."]}